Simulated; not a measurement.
{"formula": "ZrGeTe", "space_group": "P4/nmm", "property": "vacancy", "of": {"defect": "Te vacancy", "charge": 0}, "method": {"name": "r²SCAN supercell, relaxed in a fixed cell", "program": "dft", "known_error": "In 25 pure metals the vacancy's energy was 0.3 eV from the measured one on average and up to 1.1 eV off; no alloy or metallic compound was checked, and of magnetic compounds only two oxides, whose O vacancies were 0.3 and 0.9 eV too high."}, "notes": ["It is in a supercell of 48 atoms that repeats every 10.6 Å.", "In the compound the chemical potential of Te is at most its element's, and wherever it is lower, the vacancy costs less by as much.", "The values leave out spin–orbit coupling."], "caution": "Some of these results are doubtful; see the notes after them.", "values": {"formation_energy_with_its_atom_put_in_its_element_eV": 3.23, "the_same_with_no_atom_moved_eV": 3.4, "element_as": "trigonal Te (space group P3_121)", "change_of_net_moment_muB": null}, "structure": {"origin_choice": 2, "cell": {"a": 3.764, "c": 10.11}, "sites": [["Zr", "2c", 0.25, 0.25, 0.2137], ["Ge", "2a", 0.75, 0.25, 0], ["Te", "2c", 0.25, 0.25, 0.6562]], "relaxed_in": "r²SCAN", "starting_structure": "a measured one from the Crystallography Open Database"}, "ground_state": {"method": "r²SCAN", "program": "dft", "energy_above_hull_meV_per_atom": 0, "magnetic_order": "none"}, "notes_on_the_results": {"notes": ["Relaxing moves the nearest atoms: 4 Zr by 0.06 Å outwards.", "A learned potential (PET-OMat) gave DFT its first guess, and found no other low minimum by pushing the atoms around this vacancy.", "It came out with a moment of 1.2 μB, which isn't settled, since r²SCAN gives false moments to some non-magnetic metals.", "The remaining notes are on the crystal's structure and ground state.", "The crystal's relaxation moved far from the starting structure.", "Its volume ends 11% larger and its cell's c ends 18% longer than in the measured structure from which it began, which is beyond the usual error."]}, "run_times": {"this_property": ["The learned potential PET-OMat, relaxations of a supercell with a vacancy (47 atoms, 1 defect position): 28 s on 16 vCPUs (AMD EPYC).", "r²SCAN relaxation in a fixed cell, 3 runs (16 k-points): from 25 s (48 atoms, 4 steps) to 52 s (47 atoms, spin-polarised, 4 steps) on 16 vCPUs (AMD EPYC), summing to 1.8 min.", "r²SCAN single point, 4 runs (47 atoms, spin-polarised): from 31 s (16 k-points) to 1.9 min (147 k-points) on 16 vCPUs (AMD EPYC), summing to 3.5 min.", "r²SCAN single point, 2 runs (6 atoms): 7 s (128 k-points) and 18 s (1,176 k-points) on 4 vCPUs (AMD EPYC).", "Together these used 93 vCPU-minutes.", "Its runs, timed or not, include those on the perfect crystal, but not any shared ones behind its element's energy."]}}